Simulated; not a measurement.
{"property": "capture of carriers at a defect's level", "host": "zinc-blende GaAs", "formula": "GaAs", "space_group": "F-43m", "defect": "Cu on a site of Ga next to N on a site of As", "symbol": "Cu_Ga–N_As", "level": "(0/-1)", "series": ["Capture at the levels of Cu_Ga–N_As in zinc-blende GaAs", "Capture at the (0/-1) level of Cu_Ga in zinc-blende GaAs, alone and with a neighbouring defect", "Capture at the (0/-1) level of N_As in zinc-blende GaAs, alone and with a neighbouring defect"], "method": "Every value is calculated by DFT, and not measured, in our plane-wave PAW DFT code. Each is under its method's name: the screened hybrid HSE06; DD-r²SCAN, which is r²SCAN with a share of 1/ε∞ = 0.086 of unscreened exact exchange; the middle-range hybrid HISS; or plain r²SCAN, whose gap is too narrow. The cell has 216 sites, on r²SCAN's lattice, with one mean-value k-point and smooth cutoffs centred on 480 eV (HSE06 and HISS) and 510 eV (DD-r²SCAN and r²SCAN). The defect's runs and the band edges take large frozen cores for As. Each charge's start came from a search of many sites, shapes and spins in r²SCAN and HSE06, on an earlier build. HSE06 relaxed those starts. To find two states that a downhill path joins, one charge's structure is then given the other charge and relaxed. Each method relaxed both states at those spins, and followed each along the line through the minima, with closed shells kept unpolarised. Lower electronic states were searched for at both minima's structures, and not at the other points. The points take a looser SCF tolerance than the default, which moved a test's energy by under 0.2 meV. Where the carrier leaves its orbital on the defect, the difference of the two curves is extended as a straight line. Levels have Kumagai and Oba's correction (Phys. Rev. B 89, 195205), and count from that method's own band edges. The ions beyond the cell are added, as a second vibration that a point charge displaces, to the relaxation energies, Huang–Rhys factors, light, barriers and cross-sections. Cross-sections follow Alkauskas, Yan and Van de Walle (Phys. Rev. B 90, 075202), on each method's anharmonic curves. All take HSE06's electron–phonon coupling with the bands within 26 meV of the edge, uncorrected for the cell's charge, and a point charge's Sommerfeld factor at HSE06's harmonic mean mass. That analysis is by our own code. There is no spin–orbit coupling, dispersion term, vibrational entropy or narrowing of the gap by vibrations.", "lab_check": {"result": "This kind missed most of the marks that were set before it was compared with measurements. Only its levels passed. The figures are HSE06's, mostly for Si, Ge and GaN, and no gate oxide or silicon nitride was checked.", "levels": "Passed in HSE06 and DD-r²SCAN, and missed in the other two. 55 of 57 were found, and missed by 0.13 eV on average (10% of the gap), and by up to 0.67. DD-r²SCAN's missed by 0.13, HISS's by 0.18 and r²SCAN's by 0.28. Differences within a host missed by 0.14 eV, which is 90% of their mean size, though those over 0.2 eV had the right sign in 93% of pairs. The only three in oxides (Ga₂O₃ and ZnO) were all about 0.4 eV too shallow (34 to 71% of their depth). HSE06's gaps of GaN and AlN are 8% too narrow, and the other hybrids' 5 to 16% too wide. Oxides' gaps may be further off.", "relaxation_energies": "Missed. 20 were too large by 0.17 eV on average (53% of the measured mean), as an offset and not a factor, and the other hybrids' were larger still. In GaN about 0.07 eV of that comes from how the measured ones are defined. Changes within a host were good to 28%, and those over 0.1 eV had the right sign in 96% of pairs. Ten phonon energies were 37% too low, largely as they leave out the ions beyond the cell.", "light": "Missed. All 16 energies were too low, by 0.45 eV on average (17%; DD-r²SCAN's missed by 12% and HISS's by 11%) and by up to 1.3 in ZnO, though changes over 0.2 eV within a host all had the right sign. Ten widths in GaN were within 11% on average, but their order was unreliable.", "cross_sections": "Missed badly. 30 of 44 got a value. The 16 that release under three times their relaxation energy were off by a median factor of 10, and by up to 10⁵. The other 14 were off by a median factor of about 6,000, and by up to 10¹⁰ or more, nearly all too low, as were all 7 at attractive centres.", "barriers": "Missed. The cross-sections' own had a value for only 11, which missed by 0.02 eV on average, or as much as their size. Of the 16 classical barriers on the curves, 8 were under 0.1 eV, and the rest were 0.12 to 2.3 eV. So a high barrier or a small cross-section here doesn't show that the real capture is slow."}, "known_error": "A random sample, of 69 levels of 25 defects, was repeated in HSE06 in a cell about twice as large, at one k-point. In gaps over 2 eV the levels moved by 0.3% of the gap on average, the relaxation energies by 1.5% of their mean and the barriers by 5% of theirs. In narrower gaps those were 1.3%, 7% and 27%, the last mostly in a few cases. Cross-sections typically moved under twofold, but at worst by over 10⁵ (in Ge). By the later, fuller set of those repeats, about one in nine distances between the minima, and one in seven Huang–Rhys factors, moved by 10% or more. Searching 26 crossings in all coordinates changed their barriers by about 20% of their mean, and lowered 5 by over 0.1 eV. In a small cell, VASP's HSE06 repeated 172 sums of the two relaxation energies to 0.3% of their mean in the wider gaps, and to 0.5% in the narrower. In one more it ended in another electronic state, and was 55% higher. A barrier that rests on an extended curve is rough. Searching 61 defects again, with three times the random moves, found a lower state at 7 of their 183 stable charges (4%).", "definitions": "Q is the mass-weighted distance along the straight line from the higher charge's minimum (x = 0) to the lower's (x = 1). A charge's relaxation energy is its energy at the other's structure above its own minimum. Its phonon energy is from the cell's curvature along Q about that minimum, and its Huang–Rhys factor counts the phonons in its relaxation. A barrier on the curves is the least classical energy at which the two states meet, with the carrier at its band's edge. Tunnelling or a crossing off the line can make a real activation energy far lower, and a repulsive centre's field adds to it. Marcus's is (released − λ)²/4λ, for the mean relaxation energy λ, where the two are within twofold. A capture is inverted if it releases more than the final charge's relaxation energy. Light's energies are vertical ones, between the level and that band's edge. They're given where they lie in the gap and both charges keep the carrier on the defect, and don't show that it glows. A width is at half height, for a Gaussian. It takes one vibration along the line for all those in the cell, and so is narrower than they would give wherever soft and stiff ones both take part. A cross-section is for direct capture by many phonons alone, into one final structure, and is the coefficient over √(3kT/m), with the density-of-states mass. It leaves out capture through excited or hydrogen-like states, other vibrations, Auger capture and light, so a real one can be far larger. The carrier is taken to be in its band, though many oxides trap holes by themselves. A host's atom between the sites, with an empty site beside it, has sometimes just swung aside by about 1 Å, with its bonds whole. A small v is a vacancy.", "notes_with_values_in_HSE06_unless_they_name_another_method": ["Some of these results are doubtful; see the notes after them."], "band_gap_eV": {"HSE06": 1.35, "DD-r²SCAN": 1.35, "HISS": 1.72, "r²SCAN": 0.96}, "level_above_valence_band_eV": {"HSE06": 0.18, "DD-r²SCAN": 0.24, "HISS": 0.23, "r²SCAN": 0.15}, "distance_between_the_minima_u½Å": {"HSE06": 1.92, "DD-r²SCAN": 1.68, "HISS": 2.09, "r²SCAN": 1.43}, "longest_move_of_an_atom_Å": {"HSE06": 0.07, "DD-r²SCAN": 0.06, "HISS": 0.07, "r²SCAN": 0.05}, "part_of_each_relaxation_energy_from_ions_beyond_the_cell_eV": 0.01, "states": [{"charge": 0, "net_spin_μB": 2, "structure_in_HSE06": "One Cu lies 0.53 Å from a 4-fold site of Ga, with 1 N at 2.09 Å and 3 As at 2.50 Å. One N lies on a 4-fold site of As, with 3 Ga at 1.99 Å and 1 Cu at 2.09 Å. Those two atoms are 2.09 Å apart.", "relaxation_energy_eV": {"HSE06": 0.08, "DD-r²SCAN": 0.07, "HISS": 0.11, "r²SCAN": 0.05}, "phonon_energy_meV": {"HSE06": 13, "DD-r²SCAN": 13, "HISS": 14, "r²SCAN": 12}, "Huang_Rhys_factor": {"HSE06": 5.4, "DD-r²SCAN": 4.5, "HISS": 7.4, "r²SCAN": 3.4}}, {"charge": -1, "net_spin_μB": 1, "structure_in_HSE06": "One Cu lies 0.51 Å from a 4-fold site of Ga, with 1 N at 2.12 Å and 3 As at 2.47 to 2.51 Å. One N lies on a 4-fold site of As, with 3 Ga at 1.98 to 1.99 Å and 1 Cu at 2.12 Å. Those two atoms are 2.12 Å apart.", "relaxation_energy_eV": {"HSE06": 0.1, "DD-r²SCAN": 0.08, "HISS": 0.14, "r²SCAN": 0.06}, "phonon_energy_meV": {"HSE06": 14, "DD-r²SCAN": 14, "HISS": 15, "r²SCAN": 14}, "Huang_Rhys_factor": {"HSE06": 6.4, "DD-r²SCAN": 5.2, "HISS": 8.3, "r²SCAN": 3.7}}], "electron_capture": {"reaction": "Cu_Ga–N_As(0) + e⁻ → Cu_Ga–N_As(-1)", "centre": "neutral", "energy_released_eV": {"HSE06": 1.18, "DD-r²SCAN": 1.11, "HISS": 1.49, "r²SCAN": 0.8}, "barrier_rests_on_an_extended_curve_in": "HSE06, DD-r²SCAN, HISS and r²SCAN", "barrier_on_the_curves_eV": {"HSE06": "over 2.5", "DD-r²SCAN": "over 2.5", "HISS": "over 2.5", "r²SCAN": "over 2.5"}, "Marcus's_barrier_eV": {"HSE06": "over 2.5", "DD-r²SCAN": "over 2.5", "HISS": "over 2.5", "r²SCAN": "over 2.5"}, "emitted_light_eV": {"HSE06": 1.08, "DD-r²SCAN": 1.03, "HISS": 1.35, "r²SCAN": 0.75}, "its_width_at_0_K_eV": {"DD-r²SCAN": 0.09, "HISS": 0.12, "r²SCAN": 0.07}, "absorbed_light_that_frees_the_carrier_eV": {"HSE06": 1.25, "DD-r²SCAN": 1.18, "HISS": 1.6, "r²SCAN": 0.86}, "doubts_on_the_cross_section": "In HSE06 the capture releases over three times its relaxation energy, where one vibration gives far too little, and other routes usually take over.", "direct_multiphonon_cross_section_at_300_K_cm²": {"HSE06": "under 1e-24", "DD-r²SCAN": "under 1e-24", "HISS": "under 1e-24", "r²SCAN": "under 1e-24"}, "in_HSE06": {"coupling_eV_per_u½Å": 0.0022, "coupling_taken_at": "Cu_Ga–N_As(-1)", "Sommerfeld_factor_at_300_K": 1.0}}, "hole_capture": {"reaction": "Cu_Ga–N_As(-1) + h⁺ → Cu_Ga–N_As(0)", "centre": "attractive", "energy_released_eV": {"HSE06": 0.18, "DD-r²SCAN": 0.24, "HISS": 0.23, "r²SCAN": 0.15}, "barrier_rests_on_an_extended_curve_in": "HSE06, DD-r²SCAN, HISS and r²SCAN", "barrier_on_the_curves_eV": {"HSE06": 0.04, "DD-r²SCAN": 0.14, "HISS": 0.04, "r²SCAN": 0.06}, "Marcus's_barrier_eV": {"HSE06": 0.02, "DD-r²SCAN": 0.09, "HISS": 0.02, "r²SCAN": 0.04}, "emitted_light_eV": {"HSE06": 0.1, "DD-r²SCAN": 0.17, "HISS": 0.12, "r²SCAN": 0.1}, "its_width_at_0_K_eV": {"HSE06": 0.08, "DD-r²SCAN": 0.08, "HISS": 0.09, "r²SCAN": 0.07}, "absorbed_light_that_frees_the_carrier_eV": {"HSE06": 0.27, "DD-r²SCAN": 0.32, "HISS": 0.37, "r²SCAN": 0.21}, "direct_multiphonon_cross_section_at_300_K_cm²": {"HSE06": 1.7e-14, "DD-r²SCAN": 2.4e-15, "HISS": 1.3e-14, "r²SCAN": 1.4e-14}, "its_range_among_the_hybrids_in_decades": 0.9, "in_HSE06": {"coupling_eV_per_u½Å": 0.025, "coupling_taken_at": "Cu_Ga–N_As(-1)", "Sommerfeld_factor_at_300_K": 4.5, "coefficient_at_300_K_cm³_per_s": 2.7e-07, "cross_section_cm²": {"150 K": 1.3e-14, "450 K": 1.8e-14}, "its_activation_energy_near_300_K_eV": 0.01}}, "agreement_between_methods": {"the_level_lies": {"in the gap's lower half": "HSE06, DD-r²SCAN, HISS and r²SCAN"}, "the_lower_barrier_on_the_curves_is": {"the hole's": "HSE06, DD-r²SCAN, HISS and r²SCAN"}, "the_electron's_capture_is": {"inverted": "HSE06, DD-r²SCAN, HISS and r²SCAN"}, "the_hole's_capture_is": {"inverted": "HSE06, DD-r²SCAN, HISS and r²SCAN"}, "range_of_λ_among_the_hybrids_as_percent_of_its_mean": 53}, "atoms_in_HSE06": {"orbital_that_takes_the_carrier": "By Löwdin's projections at x = 0.5 and one k-point, which can make like atoms differ, it has 22% on As1 (mostly p), 10% on Cu1 (mostly d), 7% on As2 (mostly p) and 6% on As3 (mostly p), and 22% on the half of the atoms that is furthest from the defect.", "bonds_and_near_distances_that_change_most_Å_from_0_to_-1": ["Ga4–As1 2.467 → 2.427", "Ga6–As1 2.466 → 2.429", "Ga5–As2 2.467 → 2.430", "As3–Cu1 2.502 → 2.467", "Cu1–N1 2.086 → 2.121", "Cu1–As2 2.500 → 2.468"], "columns": "atom | place at x = 0, in Å from the defect's middle | move to x = 1, in Å | moments at x = 0 and 1, in μB | Bader charges likewise", "nearest_atoms": ["Cu1 | 0.60 -0.60 0.60 | 0.05 0.01 0.00 | 0.29 0.25 | 0.40 0.41", "N1 | -0.60 0.60 -0.60 | 0.00 0.01 -0.01 | 0.02 0.01 | -1.53 -1.54", "Ga1 | -1.71 1.71 0.63 | 0.00 -0.02 0.01 | 0.00 0.00 | 1.07 1.07", "Ga2 | 0.63 1.71 -1.71 | 0.01 -0.01 0.01 | 0.00 0.00 | 1.07 1.07", "Ga3 | -1.71 -0.63 -1.71 | 0.00 -0.01 0.02 | 0.00 0.00 | 1.07 1.07", "As1 | -0.40 -2.22 2.22 | -0.02 0.03 -0.02 | 0.23 0.01 | -0.66 -0.75", "As2 | 2.22 -2.22 -0.40 | 0.04 0.05 -0.01 | 0.23 0.16 | -0.66 -0.68", "As3 | 2.22 0.40 2.22 | 0.03 0.01 -0.04 | 0.23 0.18 | -0.66 -0.67", "Ga4 | -1.89 -0.91 3.69 | -0.02 -0.07 0.00 | 0.03 0.01 | 0.79 0.79", "Ga5 | 3.69 -0.91 -1.89 | 0.03 -0.02 -0.01 | 0.03 0.01 | 0.79 0.79", "Ga6 | -1.89 -3.69 0.91 | -0.01 0.00 0.07 | 0.03 0.01 | 0.79 0.79", "Ga7 | 0.91 -3.69 3.69 | -0.06 0.02 -0.02 | 0.01 0.00 | 0.80 0.80"]}, "curves_in_HSE06": {"columns": "x | Q in u½Å | the cell's energy in eV above its own minimum, of Cu_Ga–N_As(0) | of Cu_Ga–N_As(-1). Brackets mark a point that the curve leaves out, as one charge's electrons are changing their state there or before it, and a dash one that wasn't obtained.", "points": ["-6.02 | -11.57 | 2.582 | –", "-4.37 | -8.40 | 1.390 | –", "-2.86 | -5.49 | 0.600 | –", "-1.43 | -2.75 | 0.150 | (0.280)", "0.00 | 0.00 | 0.000 | (0.083)", "0.25 | 0.48 | 0.004 | 0.047", "0.50 | 0.96 | 0.017 | 0.021", "0.75 | 1.44 | 0.037 | 0.005", "1.00 | 1.92 | 0.063 | 0.000", "2.28 | 4.38 | (0.288) | 0.142", "3.63 | 6.98 | (0.765) | 0.602", "5.01 | 9.63 | – | 1.400", "6.46 | 12.42 | – | 2.597"]}, "host_crystal": {"primitive_cell_Å": ["2.8340 -2.8341 0.0000", "-2.8340 0.0000 -2.8340", "2.8340 2.8341 0.0000"], "supercell_matrix": [[3, 6, 3], [3, 0, 3], [3, 0, -3]], "nearest_image_Å": 17, "means_over_directions_in_r²SCAN": {"optical_permittivity": 11.67, "static_permittivity": 13.6, "mean_longitudinal_optical_phonon_meV": 36}, "masses_of_one_band_and_valley_in_HSE06": {"electron": {"density_of_states": 0.061, "harmonic_mean": 0.061}, "hole": {"density_of_states": 0.58, "harmonic_mean": 0.13}}}, "notes_on_the_results": {"notes_with_values_in_HSE06_unless_they_name_another_method": ["In the search for starts Cu_Ga–N_As(0) had another spin within 0.1 eV, so its spin is undecided.", "In HSE06 the carrier changes its orbital on the defect between the minima. The curves keep to one orbital, so barriers beyond that change are less sure.", "In r²SCAN part of the carrier's orbital lies far from the defect's middle, so its values may depend on the cell's size.", "In this host bonds that should be equal can come out slightly unequal. "]}, "run_times": ["HSE06 relaxation and search for lower electronic states in our DFT code, 3 runs (216 atoms): 69 to 116 s each on one H100.", "HSE06 in our DFT code: both charges' relaxations, the points of both curves, and the searches for lower electronic states (216 atoms): 837 s on one H100.", "HSE06 relaxation of the perfect supercell, and band edges in the primitive cell, in our DFT code (216 atoms): 14 s on one H200.", "HSE06 electron–phonon couplings with the band edges in our DFT code (216 atoms): 735 s on one H100.", "DD-r²SCAN in our DFT code: both charges' relaxations, the points of both curves, and the searches for lower electronic states (216 atoms): 791 s on one H100.", "DD-r²SCAN relaxation of the perfect supercell, and band edges in the primitive cell, in our DFT code (216 atoms): 17 s on one H100.", "HISS in our DFT code: both charges' relaxations, the points of both curves, and the searches for lower electronic states (216 atoms): 1,168 s on one H100.", "HISS relaxation of the perfect supercell, and band edges in the primitive cell, in our DFT code (216 atoms): 37 s on one H100.", "r²SCAN in our DFT code: both charges' relaxations, the points of both curves, and the searches for lower electronic states (216 atoms): 4,277 s on 32 vCPUs (Intel Xeon 6975P-C).", "r²SCAN relaxation of the perfect supercell, and band edges in the primitive cell, in our DFT code (216 atoms): 69 s on 32 vCPUs (AMD EPYC 9755)."]}